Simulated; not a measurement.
{"formula": "C16H15FN2Pd", "space_group": "C2/c", "property": "relaxed structure and formation energy", "method": {"name": "r²SCAN+rVV10", "program": "dft", "known_error": "On molecular and organic crystals with hydrogen in our tests, none with a Hubbard U, it put 14 formation energies 0.1 eV per atom below their measured enthalpies, and made volumes 5% too small, on average. Its competing phases and elements may have used any of our builds. Put on one zero, their energies agreed within 0.13 meV per atom in nine of ten, but about one magnetic run in fifty ended in another state."}, "notes": ["The hull is built from a list of measured and predicted phases of these elements, in the same method. Most of those were relaxed by a learned potential and then loosely by DFT, which in a few left the potential's cell as it was.", "In our tests the cohesive energies of 22 transition metals missed by 0.4 eV per atom on average, and a compound carries its elements' errors in proportion.", "The formation energy leaves out zero-point energy, which matters with so much hydrogen.", "The cohesive energy is relative to free atoms, and not to free molecules.", "An organic compound can lie far above the hull and still keep, since its bonds change only over high barriers.", "The groups are judged by their atoms' distances, and leave out bonds to metals.", "A label such as H1 counts that element's sites, in the structure's order.", "The formation energy is relative to N₂ molecules, H₂ molecules, fcc Pd (ferromagnetic in r²SCAN+rVV10, unlike the real metal; the moments lower that metal by about 10 meV per Pd atom), graphite and F₂ molecules.", "Our list of phases has no other structure of this formula, so none was compared.", "In a crystal of molecules, the gap in r²SCAN+rVV10 was typically 35 to 45% narrower than by G₀W₀ in our tests."], "values": {"formation_energy_eV_per_atom": -0.057, "energy_above_hull_meV_per_atom": 224, "cohesive_energy_eV_per_atom": 5.01, "band_gap_eV": 2.7, "gap_is_direct": false, "least_direct_gap_eV": 2.71, "density_g_per_cm3": 1.73, "volume_Å3_per_atom": 9.87, "magnetic_order": "none", "covalent_groups_of_non_metals_per_formula_unit": {"C5H5N": 2, "C6H5": 1}, "dimensions_of_bonding": 0, "is_polar": false, "nearest_neighbours_Å": {"H–C": 1.08, "N–C": 1.34, "C–C": 1.38, "Pd–C": 1.96, "H–F": 1.99}, "neighbours": {"N": "2 C at 1.34 and 1.35 Å (119° apart) and 1 Pd at 2.04 Å", "H1, H2, H3, H4, H5, H6, H7 and H8": "1 C at 1.08 to 1.09 Å", "Pd": "1 C at 1.96 Å, 2 N at 2.04 Å and 1 F at 2.06 Å [PdCN₂F square]", "C1, C3, C4, C7, C8 and C9": "1 H at 1.08 to 1.09 Å and 2 C at 1.38 to 1.40 Å (C–C–C 118 to 121°)", "C2": "2 C at 1.40 Å (118° apart) and 1 Pd at 1.96 Å", "C5 and C6": "1 H at 1.08 Å, 1 N at 1.34 to 1.35 Å and 1 C at 1.38 to 1.39 Å (N–C–C 122°)", "F": "1 H at 1.99 Å (bonded to another atom) and 1 Pd at 2.06 Å"}, "lowest_mixture_of_other_formulas": [{"formula": "C", "share_of_atoms": 0.4}, {"formula": "CH4", "space_group": "I-43m", "share_of_atoms": 0.286, "formation_energy_eV_per_atom": -0.258, "structure_is_from": "the Materials Project"}, {"formula": "NH4F·NH3", "space_group": "Pca2_1", "share_of_atoms": 0.286, "formation_energy_eV_per_atom": -0.725, "structure_is_from": "the Materials Project"}, {"formula": "Pd", "share_of_atoms": 0.029}], "energy_above_that_mixture_meV_per_atom": 224}, "structure": {"cell": {"a": 17.02, "b": 9.924, "c": 9.208, "beta": 117.32}, "sites": [["N", "8f", 0.1337, 0.0831, 0.3314], ["H", "4e", 0, 0.4896, 0.25], ["H", "8f", -0.0033, 0.3817, 0.5136], ["H", "8f", 0.004, 0.136, 0.5193], ["H", "8f", 0.1223, 0.2541, 0.1967], ["H", "8f", 0.1133, 0.3871, 0.4992], ["H", "8f", 0.1568, 0.085, 0.977], ["H", "8f", 0.1792, 0.4272, 0.9077], ["H", "8f", 0.2153, 0.2253, 0.7103], ["Pd", "4e", 0, 0.0816, 0.25], ["C", "4e", 0, 0.5992, 0.25], ["C", "4e", 0, 0.8836, 0.25], ["C", "8f", -0.0008, 0.3292, 0.6192], ["C", "8f", 0.0016, 0.1888, 0.6212], ["C", "8f", 0.1689, 0.182, 0.2798], ["C", "8f", 0.1882, 0.007, 0.9399], ["C", "8f", 0.1843, 0.3983, 0.5513], ["C", "8f", 0.2209, 0.4998, -0.0018], ["C", "8f", 0.2408, 0.3071, 0.6661], ["F", "4e", 0, 0.2895, 0.25]], "relaxed_in": "r²SCAN+rVV10", "before_relaxation": {"source": "a measured one from the Crystallography Open Database", "space_group": "C2/c", "cell": {"a": 17.553, "b": 10.013, "c": 9.524, "beta": 118.78}, "sites": [["N", "8f", 0.1317, 0.0836, 0.33], ["H", "4e", 0, 0.5113, 0.25], ["H", "8f", 0.0054, 0.3729, 0.5457], ["H", "8f", 0.0119, 0.142, 0.5507], ["H", "8f", 0.1279, 0.2443, 0.2072], ["H", "8f", 0.1304, 0.3951, 0.5198], ["H", "8f", 0.1644, 0.0753, 0.9683], ["H", "8f", 0.1875, 0.435, 0.9337], ["H", "8f", 0.2244, 0.2436, 0.7091], ["Pd", "4e", 0, 0.0828, 0.25], ["C", "4e", 0, 0.6042, 0.25], ["C", "4e", 0, 0.8851, 0.25], ["C", "8f", 0.0041, 0.3265, 0.6291], ["C", "8f", 0.0063, 0.1873, 0.6304], ["C", "8f", 0.1651, 0.181, 0.2789], ["C", "8f", 0.1871, 0.0064, 0.9342], ["C", "8f", 0.1901, 0.4016, 0.5587], ["C", "8f", 0.2237, 0.4983, 0.0068], ["C", "8f", 0.2459, 0.3101, 0.6695], ["F", "4e", 0, 0.2902, 0.25]]}}, "measured": ["Measured at an unlisted temperature: a = 17.553 Å, b = 10.013 Å, c = 9.524 Å and β = 118.78° (Journal of the American Chemical Society, 2009; COD 4103845). The relaxed volume is 5.8% smaller. In the measured cell, the relaxed fractional coordinates put every atom but H within 0.10 Å of its measured place, and every H within 0.29 Å. A measured place of H is often rough, above all where it was found with X-rays, which hardly see H and put it too near the atom that it is bonded to."], "notes_on_the_results": {"notes": ["DFT reaches this structure both by itself and after a learned potential has taken the relaxation's first steps. No distortion of lower symmetry was looked for, except any that an order of spins or orbitals brings, so the crystal may be unstable against one.", "Its volume ends 6% smaller than in the measured structure from which it began. The calculation leaves out thermal and zero-point expansion.", "The strongest bonds, judged by their lengths, form separate PdC₁₆N₂H₁₅F groups, and the shortest contact between those is H–F at 1.99 Å. Between atoms other than H it is C–F at 3.07 Å.", "No moments survive from a start with parallel spins.", "The band gap is indirect, from the zone-boundary point k = (0.5, 0.5, 0) to the zone-boundary point k = (1, 0, 0). The least direct gap lies at a point near k = (0, 0.67, 0). Here k is in the reciprocal axes of the conventional cell."]}, "run_times": {"relaxation_and_ground_state": ["The learned potential PET-MAD, first guess at the structure, which DFT may not use (70 atoms): 32 s on 4 vCPUs (AMD EPYC).", "r²SCAN+rVV10 single point, 2 runs (70 atoms, 16 k-points, spin-polarised): 17 to 20 s each on 16 vCPUs (Intel Xeon).", "r²SCAN+rVV10 relaxation, 5 runs (70 atoms): from 12 s (16 k-points, 2 steps) to 82 s (16 k-points, 15 steps) on 16 vCPUs, summing to 3.5 min.", "r²SCAN+rVV10 single point with band energies, 2 runs (70 atoms, 16 k-points): 12 s (bands at 30 k-points) and 23 s (bands at 53 k-points) on 16 vCPUs.", "Together these used 78 vCPU-minutes."]}}